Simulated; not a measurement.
{"series": "Rh(CO)* → Rh* + CO* on Rh(111)", "what_changes": "the layer that covers the face", "about": "These values are gathered from the members' own records, and the series may have further members that aren't given here. A pair of members is compared in the methods that have both. The methods disagree on it if two put it in opposite orders, each by more than any stated margin, and it's otherwise too close to tell if one is within that margin. Signs are counted likewise. A percentage is null where the mean size is within the margin. Agreement between methods doesn't show that they're right.", "quantities": [{"quantity": "the top above the reactants, in eV", "methods_and_checks": ["Plane-wave PAW DFT. rev-vdW-DF2 made the structures and vibrations, from starts that learned potentials proposed, and r²SCAN+rVV10, optB88-vdW and RPBE are single points on those structures. optB88-vdW is close kin to rev-vdW-DF2, so their agreement shows little. RPBE has no dispersion, so it binds large fragments too weakly, to the slab and to each other. A star marks what is adsorbed. Energies are electronic, with no zero-point energy unless they say so. PET-MAD ran with D3 dispersion. A covered cell keeps its whole layer, and no barrier to getting through that is counted. Against 15 barriers of small molecules on Ru, Rh, Ir and NiAl, derived from measurements (three are those of functionals that match molecular beams, one of them RPBE), the mean absolute error was 0.41 eV (46% of the mean size) in rev-vdW-DF2, 0.50 (55%) in r²SCAN+rVV10, 0.35 (39%) in optB88-vdW and 0.16 (18%) in RPBE. On average rev-vdW-DF2 put the 7 from the gas 0.56 eV (77%) too low, the 5 splittings on the surface 0.29 eV (31%) too low and the 3 recombinations 0.28 eV (22%) too high. In rev-vdW-DF2, 29 differences between them of over 0.2 eV (0.87 on average) were 58% off, and 86% had the right sign. So rev-vdW-DF2 missed our pass mark (0.2 eV and 25%, with differences under 50% off and 85% right in sign). RPBE met it. Trends between faces are barely tested. No measured case had a halogen, a precursor or a large ligand, or was on Mo or a silicide. That check is of clean faces. Among spectators only two values were checked, water's binding among O on Ru and CO's barrier to burning among O on Rh (with 0.44 of a layer, against the measured 0.5), and the mean absolute error was 0.18 eV (20% of the mean size) in rev-vdW-DF2, 0.33 (37%) in r²SCAN+rVV10, 0.18 (21%) in optB88-vdW and 0.27 (30%) in RPBE. These are too few for a pass."], "members": [{"member": "none", "rev-vdW-DF2": 0.35, "r²SCAN+rVV10": 0.31, "optB88-vdW": 0.34, "RPBE": 0.42}, {"member": "O*, 8 in the cell, or 7.9 a nm²", "note": "Its own record lists doubts. ", "rev-vdW-DF2": 0.73, "r²SCAN+rVV10": 0.62, "optB88-vdW": 0.77, "RPBE": 0.93}, {"member": "AlCl*, 10 in the cell, or 9.9 a nm²", "note": "Its own record lists doubts. ", "rev-vdW-DF2": 1.22, "r²SCAN+rVV10": 1.18, "optB88-vdW": 1.38, "RPBE": 1.77}], "agreement": {"margin": 0.05, "all methods but RPBE": {"on_each_member's_sign": {"agree": 3, "disagree": 0}, "on_each_pair's_order": {"agree": 3, "disagree": 0}}, "all methods": {"on_each_member's_sign": {"agree": 3, "disagree": 0}, "on_each_pair's_order": {"agree": 3, "disagree": 0}}, "r²SCAN+rVV10 against rev-vdW-DF2": {"on_each_member's_sign": {"agree": 3, "disagree": 0}, "on_each_pair's_order": {"agree": 3, "disagree": 0}, "mean_difference": -0.0633, "mean_absolute_difference_as_percent_of_the_mean_size": 8.3, "mean_absolute_difference_in_changes_between_members_as_percent_of_their_mean_size": 8.0}, "optB88-vdW against rev-vdW-DF2": {"on_each_member's_sign": {"agree": 3, "disagree": 0}, "on_each_pair's_order": {"agree": 3, "disagree": 0}, "mean_difference": 0.0633, "mean_absolute_difference_as_percent_of_the_mean_size": 9.1, "mean_absolute_difference_in_changes_between_members_as_percent_of_their_mean_size": 19.5}, "RPBE against rev-vdW-DF2": {"on_each_member's_sign": {"agree": 3, "disagree": 0}, "on_each_pair's_order": {"agree": 3, "disagree": 0}, "mean_difference": 0.273, "mean_absolute_difference_as_percent_of_the_mean_size": 35.7, "mean_absolute_difference_in_changes_between_members_as_percent_of_their_mean_size": 55.2}}}]}